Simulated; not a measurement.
{"what": "Decomposition of Ru(CH3)Cp(CO)2 in the gas", "formula": "RuC8H8O2", "abbreviations": {"Cp": "cyclopentadienyl, C5H5"}, "about": "The first step by which one uncharged molecule falls into two, in the gas, which competes with atomic layer deposition. Routes of several steps, chains of radicals, reactions between molecules and those on surfaces weren't searched, and any of them can be far faster. The molecule is a precursor, a co-reactant or a possible by-product of a cycle that deposits a conductor, and may never have been made. Formulas show which atoms are joined, and no multiple bonds.", "method": {"program": "The DFT code, in Gaussian basis sets, with all electrons and scalar relativity (X2C), but for the values that are marked as in plane waves.", "search": "The learned potential OrbMol-v2 searched each species' shapes, conformers and spins. It also ranked the breaking of every bond outside a ring, and the usual eliminations, in which an atom or group moves through a ring of up to six to another that then leaves. It sought the saddles of up to six with low products. DFT followed the loss of each ligand from a metal, and what the potential found likeliest of the rest. Retro-ene steps, those that break two bonds of a ring, and most within one alkyl group weren't searched.", "structures": "The lowest few forms of each low spin, and the saddles, were relaxed in PBE0-D3(BJ), which also gave the harmonic vibrations. That used x2c-TZVPPall on C and H, and the energies' basis on other atoms.", "energies": "Single points on those structures, each with a search for lower electronic states, in x2c-TZVPPall (quadruple zeta from K on) with added diffuse functions, and with no counterpoise correction. Open shells are unrestricted, and so is a singlet where that lowers it. Each species has the spin that is lowest in ωB97M-V, which is the main method, and a saddle has the molecule's. ωB97M(2) is a double hybrid, which can fail badly for a partly filled d shell.", "CCSD(T)": "On restricted Hartree–Fock orbitals, in x2c-TZVPPall, plus MP2's change on going to x2c-QZVPPall with added diffuse functions. Hf to Hg instead have cc-pwCVTZ-PP and cc-pwCVQZ-PP, with core potentials. The valence is correlated, with any shells just under it. It isn't extrapolated to a complete basis.", "plane_waves": "Four functionals that are used on metals' surfaces are shown for comparison, and enter no rate. They are PAW single points on the same structures and spins, with 10 Å or more between periodic images, and cutoffs centred on 510 or 570 eV. RPBE has no dispersion, and optB88-vdW is close kin to rev-vdW-DF2, so their agreement shows little.", "thermal_terms": "An ideal gas of rigid rotors with unscaled harmonic vibrations, in one conformer. The entropy of modes under about 100 cm⁻¹ is damped by Grimme's formula. All the methods share these terms, and the spin–orbit shift.", "charges_and_bond_orders": "Intrinsic charges come from the DFT code's own form of intrinsic atomic orbitals, and bond orders are Wiberg–Mayer indices in similar orbitals.", "rates": "A channel with a saddle has transition-state theory's rate, with no tunnelling. One without is a rough ceiling, as no path was calculated: the equilibrium constant, times the rate at which its products would rejoin at every collision of hard spheres 5 Å across. That ceiling and kT/h cap every channel. A barrier to rejoining, a change of spin or the need to line up can make the real rate lower by powers of ten. Each is then slowed to 100 Pa of N2 by Lindemann and Hinshelwood's formula, with strong collisions and harmonic states. They're forward rates alone, and an error of 10 kJ/mol changes one 8-fold at 300 °C. The shared entropies' error can be tenfold too, and isn't in the spread."}, "check_against_measurements": "On 25 measured binding enthalpies of neutral ligands (mostly CO on transition metals, and amines and ethers on group 13), ωB97M-V is off by a mean of 13 kJ/mol (12%), and misses the marks that were set beforehand. On 30 measured transition metals' bond enthalpies (nearly all to F, Cl or methyl, and none of them to Zr or Hf), ωB97M-V is off by a mean of 18 kJ/mol (4.8%), and passes the marks that were set beforehand. Against 5 measured rates of silanes' and aluminium alkyls' eliminations at high pressure, the rates were off by a mean factor of 18.1 in ωB97M-V, 19.8 in PBE0-D3(BJ) and 86.0 in r²SCAN-D4. As free-energy barriers, in ωB97M-V, 8 differences between them of over 0.2 eV (0.68 on average) were 29% off, and 100% had the right sign. So ωB97M-V missed our pass mark (tenfold, with differences under 50% off and 85% right in sign). No transition metal's rate was checked, nor the slowing at low pressure.", "searched": {"starts_of_the_molecule": 42, "channels_ranked_by_the_learned_potential": 11, "saddles_sought": 0, "saddles_that_it_found": 0}, "doubts": ["Some of these results are doubtful; see the notes after them."], "channels": [{"reaction": "Ru(CH3)Cp(CO)2 → Ru(CH3)Cp(CO) + CO", "how": "a ligand leaves the metal", "products_less_the_molecule": {"enthalpy_at_298_K_kJ_per_mol": {"ωB97M-V": 193.3, "PBE0-D3(BJ)": 223.2, "r²SCAN-D4": 234.1, "ωB97M(2)": 212.6, "CCSD(T)": 206.0}, "agreement": "They agree on its sign, and span 41 kJ/mol, or 21% of ωB97M-V's.", "the_same_in_plane_waves": {"rev-vdW-DF2": 224.9, "r²SCAN+rVV10": 235.7, "optB88-vdW": 221.5, "RPBE": 195.0}, "spin–orbit_shift_within_those_kJ_per_mol (self-consistent two-component PBE0's)": -0.5, "PBE0-D3(BJ)_entropy_at_298_K_and_1_bar_J_per_mol_K": 168}, "ceiling_on_the_forward_rate_at_300_°C": {"log10_per_s_in_100_Pa_of_N2": {"ωB97M-V": 1.1, "PBE0-D3(BJ)": -1.6, "r²SCAN-D4": -2.6, "ωB97M(2)": -0.7, "CCSD(T)": -0.1}, "in_ωB97M-V": {"at_high_pressure": {"log10_per_s": 1.1, "Arrhenius_energy_kJ_per_mol": 192, "log10_of_the_prefactor_per_s": 18.6}, "log10_of_the_share_of_10_Pa_of_this_reactant_that_this_step_alone_would_split_at_equilibrium": -2.4}}}, {"reaction": "Ru(CH3)Cp(CO)2 → RuCp(CO)2 + CH3", "how": "a ligand leaves the metal", "products_less_the_molecule": {"enthalpy_at_298_K_kJ_per_mol": {"ωB97M-V": 231.4, "PBE0-D3(BJ)": 225.6, "r²SCAN-D4": 216.2, "ωB97M(2)": 246.1, "CCSD(T)": 239.6}, "agreement": "They agree on its sign, and span 30 kJ/mol, or 13% of ωB97M-V's.", "the_same_in_plane_waves": {"rev-vdW-DF2": 238.2, "r²SCAN+rVV10": 218.6, "optB88-vdW": 232.7, "RPBE": 197.3}, "spin–orbit_shift_within_those_kJ_per_mol (self-consistent two-component PBE0's)": -0.2, "PBE0-D3(BJ)_entropy_at_298_K_and_1_bar_J_per_mol_K": 165}, "ceiling_on_the_forward_rate_at_300_°C": {"log10_per_s_in_100_Pa_of_N2": {"ωB97M-V": -2.4, "PBE0-D3(BJ)": -1.9, "r²SCAN-D4": -1.0, "ωB97M(2)": -3.8, "CCSD(T)": -3.2}, "in_ωB97M-V": {"at_high_pressure": {"log10_per_s": -2.4, "Arrhenius_energy_kJ_per_mol": 230, "log10_of_the_prefactor_per_s": 18.6}, "log10_of_the_share_of_10_Pa_of_this_reactant_that_this_step_alone_would_split_at_equilibrium": -4.2}}}, {"reaction": "Ru(CH3)Cp(CO)2 → Ru(CH3)(CO)2 + Cp", "how": "a ligand leaves the metal", "products_less_the_molecule": {"enthalpy_at_298_K_kJ_per_mol": {"ωB97M-V": 414.7, "PBE0-D3(BJ)": 405.0, "r²SCAN-D4": 400.1, "ωB97M(2)": 466.7, "CCSD(T)": 445.4}, "agreement": "They agree on its sign, and span 67 kJ/mol, or 16% of ωB97M-V's.", "the_same_in_plane_waves": {"rev-vdW-DF2": 420.2, "r²SCAN+rVV10": 409.4, "optB88-vdW": 406.5, "RPBE": 338.8}, "spin–orbit_shift_within_those_kJ_per_mol (self-consistent two-component PBE0's)": -0.7, "PBE0-D3(BJ)_entropy_at_298_K_and_1_bar_J_per_mol_K": 225}, "ceiling_on_the_forward_rate_at_300_°C": {"log10_per_s_in_100_Pa_of_N2": {"ωB97M-V": -16.3, "PBE0-D3(BJ)": -15.4, "r²SCAN-D4": -15.0, "ωB97M(2)": -21.1, "CCSD(T)": -19.1}, "in_ωB97M-V": {"at_high_pressure": {"log10_per_s": -16.3, "Arrhenius_energy_kJ_per_mol": 412, "log10_of_the_prefactor_per_s": 21.2}, "log10_of_the_share_of_10_Pa_of_this_reactant_that_this_step_alone_would_split_at_equilibrium": -11.0}}}], "these_channels_together": {"conditions": "10 Pa of the vapour in 100 Pa of N2. In ωB97M-V at 300 °C the fastest is Ru(CH3)Cp(CO)2 → Ru(CH3)Cp(CO) + CO, which has only a ceiling. It's for single molecules, with no oligomer counted.", "fastest_of_them_at_300_°C": {"ωB97M-V": "Ru(CH3)Cp(CO)2 → Ru(CH3)Cp(CO) + CO", "PBE0-D3(BJ)": "Ru(CH3)Cp(CO)2 → Ru(CH3)Cp(CO) + CO", "r²SCAN-D4": "Ru(CH3)Cp(CO)2 → RuCp(CO)2 + CH3", "ωB97M(2)": "Ru(CH3)Cp(CO)2 → Ru(CH3)Cp(CO) + CO", "CCSD(T)": "Ru(CH3)Cp(CO)2 → Ru(CH3)Cp(CO) + CO"}, "log10_of_the_ceiling_on_the_forward_rate_per_s": {"100 °C": {"ωB97M-V": -8.3, "PBE0-D3(BJ)": -12.3, "r²SCAN-D4": -11.5, "ωB97M(2)": -11.0, "CCSD(T)": -10.1}, "200 °C": {"ωB97M-V": -2.6, "PBE0-D3(BJ)": -5.7, "r²SCAN-D4": -5.2, "ωB97M(2)": -4.8, "CCSD(T)": -4.0}, "300 °C": {"ωB97M-V": 1.1, "PBE0-D3(BJ)": -1.4, "r²SCAN-D4": -1.0, "ωB97M(2)": -0.7, "CCSD(T)": -0.1}, "400 °C": {"ωB97M-V": 3.6, "PBE0-D3(BJ)": 1.6, "r²SCAN-D4": 1.9, "ωB97M(2)": 2.2, "CCSD(T)": 2.7}}, "spread_across_methods_in_powers_of_ten": {"100 °C": 4.0, "200 °C": 3.1, "300 °C": 2.5, "400 °C": 2.1}, "°C_at_which_the_ceiling_on_the_forward_rate_reaches_0.01_per_s": {"ωB97M-V": 215, "PBE0-D3(BJ)": 285, "r²SCAN-D4": 275, "ωB97M(2)": 265, "CCSD(T)": 245}, "°C_at_which_Ru(CH3)Cp(CO)2 → Ru(CH3)Cp(CO) + CO_alone_would_split_1%_of_10_Pa_of_its_reactant_at_equilibrium": {"ωB97M-V": 325, "PBE0-D3(BJ)": 420, "r²SCAN-D4": 450, "ωB97M(2)": 385, "CCSD(T)": 365}}, "species": [{"species": "Ru(CH3)Cp(CO)2", "spin_in_ωB97M-V": "singlet", "spins_relaxed_in_DFT": ["singlet"], "in_PBE0-D3(BJ)": {"ligands": [{"ligand": "CH3", "count": 1, "distances_Å": {"Ru–C": [2.133]}, "summed_bond_order": 0.71, "intrinsic_charge_e": -0.23}, {"ligand": "Cp", "count": 1, "distances_Å": {"Ru–C": [2.262, 2.263, 2.265, 2.265, 2.269]}, "summed_bond_order": 1.11, "intrinsic_charge_e": -0.3}, {"ligand": "CO", "count": 2, "distances_Å": {"Ru–C": [1.852]}, "summed_bond_order": 1.09, "intrinsic_charge_e": -0.06}], "centre's_charge_e": {"intrinsic": 0.65, "Bader": 0.78}, "dipole_moment_D": 3.34, "highest_filled_level_eV": -6.7, "orbital_gap_eV": 6.01, "zero_point_energy_kJ_per_mol": 365.4, "entropy_at_298_K_J_per_mol_K": 435, "atoms_Å": "Ru 0.000 0.000 0.000; C -0.079 0.622 -2.039; H 0.116 -0.179 -2.750; H -1.072 1.026 -2.241; H 0.664 1.405 -2.193; C 0.761 1.802 1.136; H 1.708 2.274 0.929; C 0.529 0.745 2.072; H 1.278 0.269 2.685; C -0.846 0.438 2.055; H -1.336 -0.313 2.654; C -1.482 1.303 1.109; H -2.535 1.329 0.877; C -0.486 2.144 0.561; H -0.644 2.893 -0.200; C 1.542 -0.921 -0.452; O 2.503 -1.479 -0.723; C -1.018 -1.459 -0.516; O -1.659 -2.354 -0.828"}}, {"species": "Ru(CH3)Cp(CO)", "spin_in_ωB97M-V": "singlet", "spins_relaxed_in_DFT": ["singlet", "triplet"], "in_PBE0-D3(BJ)": {"ligands": [{"ligand": "CH3", "count": 1, "distances_Å": {"Ru–C": [2.038]}, "summed_bond_order": 0.77, "intrinsic_charge_e": -0.3}, {"ligand": "Cp", "count": 1, "distances_Å": {"Ru–C": [2.133, 2.148, 2.217, 2.24, 2.268]}, "summed_bond_order": 1.68, "intrinsic_charge_e": -0.2}, {"ligand": "CO", "count": 1, "distances_Å": {"Ru–C": [1.862]}, "summed_bond_order": 1.13, "intrinsic_charge_e": -0.11}], "centre's_charge_e": {"intrinsic": 0.6, "Bader": 0.7}, "atoms_Å": "Ru 0.000 0.000 0.000; C 1.993 -0.071 0.419; H 1.909 -1.143 0.731; H 2.743 -0.027 -0.369; H 2.323 0.508 1.283; C -2.214 0.490 -0.013; H -2.936 0.040 -0.674; C -1.372 1.605 -0.308; H -1.383 2.185 -1.217; C -0.572 1.888 0.849; H 0.132 2.700 0.942; C -0.867 0.910 1.826; H -0.434 0.833 2.810; C -1.850 0.030 1.263; H -2.254 -0.847 1.748; C 0.292 -0.360 -1.804; O 0.372 -0.498 -2.940"}}, {"species": "CO", "spin_in_ωB97M-V": "singlet", "in_PBE0-D3(BJ)": {"bond_lengths_Å": {"C–O": [1.12]}, "atoms_Å": "C 0.000 0.000 0.000; O -1.112 0.001 -0.160"}}, {"species": "RuCp(CO)2", "spin_in_ωB97M-V": "doublet", "spins_relaxed_in_DFT": ["doublet"], "in_PBE0-D3(BJ)": {"ligands": [{"ligand": "Cp", "count": 1, "distances_Å": {"Ru–C": [2.249, 2.25, 2.255, 2.255, 2.285]}, "summed_bond_order": 1.26, "intrinsic_charge_e": -0.31}, {"ligand": "CO", "count": 2, "distances_Å": {"Ru–C": [1.868]}, "summed_bond_order": 1.11, "intrinsic_charge_e": -0.11}], "centre's_charge_e": {"intrinsic": 0.53, "Bader": 0.66}, "atoms_Å": "Ru 0.000 0.000 0.000; C 0.519 0.742 2.059; H 1.259 0.259 2.678; C -0.861 0.446 2.030; H -1.362 -0.303 2.622; C -1.479 1.317 1.078; H -2.530 1.352 0.841; C -0.476 2.166 0.549; H -0.624 2.931 -0.198; C 0.763 1.798 1.126; H 1.717 2.263 0.931; C 1.562 -0.904 -0.479; O 2.535 -1.465 -0.706; C -1.032 -1.462 -0.533; O -1.678 -2.371 -0.795"}}, {"species": "CH3", "spin_in_ωB97M-V": "doublet", "in_PBE0-D3(BJ)": {"bond_lengths_Å": {"C–H": [1.08]}, "atoms_Å": "C 0.000 0.000 0.000; H 0.208 0.568 0.894; H -0.318 -1.029 0.076; H 0.110 0.460 -0.970"}}, {"species": "Ru(CH3)(CO)2", "spin_in_ωB97M-V": "doublet", "spins_relaxed_in_DFT": ["doublet"], "in_PBE0-D3(BJ)": {"ligands": [{"ligand": "CH3", "count": 1, "distances_Å": {"Ru–C": [2.079]}, "summed_bond_order": 0.64, "intrinsic_charge_e": -0.41}, {"ligand": "CO", "count": 1, "distances_Å": {"Ru–C": [1.805]}, "summed_bond_order": 1.34, "intrinsic_charge_e": -0.01}, {"ligand": "CO", "count": 1, "distances_Å": {"Ru–C": [1.936]}, "summed_bond_order": 0.93, "intrinsic_charge_e": -0.13}], "centre's_charge_e": {"intrinsic": 0.55, "Bader": 0.73}, "atoms_Å": "Ru 0.000 0.000 0.000; C 1.825 -0.989 -0.120; H 1.919 -1.900 0.477; H 2.505 -0.234 0.321; H 2.189 -1.207 -1.127; C -0.962 -1.336 -0.739; O -1.565 -2.189 -1.209; C -1.576 1.104 0.212; O -2.526 1.727 0.322"}}, {"species": "Cp", "spin_in_ωB97M-V": "doublet", "in_PBE0-D3(BJ)": {"bond_lengths_Å": {"C–H": [1.08], "C–C": [1.36, 1.37, 1.42, 1.44, 1.47]}, "atoms_Å": "C 0.000 0.000 0.000; H 0.212 0.166 -1.048; C 0.111 0.969 1.029; H 0.420 1.994 0.902; C -0.247 0.355 2.200; H -0.275 0.806 3.182; C -0.596 -1.044 1.906; H -0.916 -1.769 2.640; C -0.442 -1.245 0.572; H -0.614 -2.160 0.027"}}], "relaxed_again_in_plane_waves": {"method": "From the same search, relaxed in rev-vdW-DF2 with the spin held, and with vibrations by finite differences. Its entropy is harmonic, at 1 bar, with softer modes raised to 50 cm⁻¹.", "species": [{"species": "Ru(CH3)Cp(CO)2", "in_rev-vdW-DF2": {"spin": "singlet", "entropy_at_298_K_J_per_mol_K": 451, "wavenumbers_cm⁻¹_(imaginary_as_negative)": "36 81 86 96 131 173 173 300 315 351 461 494 504 514 532 574 586 596 608 781 785 801 804 807 820 826 887 896 987 1001 1044 1049 1105 1191 1246 1345 1345 1408 1418 1421 1434 1951 2004 2945 3028 3043 3142 3142 3155 3156 3165"}}]}, "notes_on_the_results": {"doubts": ["ωB97M-V's energy of Ru(CH3)Cp(CO)2 → Ru(CH3)(CO)2 + Cp is 31 kJ/mol below CCSD(T)'s 466 (both electronic), so the main value is unsure.", "The energy of Ru(CH3)Cp(CO)2 → Ru(CH3)(CO)2 + Cp by ωB97M(2) lies 52 kJ/mol outside the other functionals' 421 to 435 (all electronic). Either side may be wrong."]}, "run_times": ["search over shapes, conformers and spins, with the learned potential OrbMol-v2, 7 runs (2 to 19 atoms): 9 to 234 s each on 4 vCPUs (AMD EPYC, Intel Xeon).", "rev-vdW-DF2 relaxations and vibrations in plane waves, in the DFT code (19 atoms): 1,608 s on 8 vCPUs (AMD EPYC).", "single points in four functionals in plane waves, in the DFT code, 8 runs (2 to 19 atoms): 57 to 183 s each on 8 vCPUs (AMD EPYC).", "PBE0-D3(BJ) relaxations and vibrations, in the DFT code, 3 runs (15 to 19 atoms): 352 to 430 s each on 8 vCPUs (AMD EPYC).", "single points in four functionals, with PBE0's charges and bond orders, in the DFT code, 3 runs (15 to 19 atoms): 173 to 469 s each on 8 vCPUs (AMD EPYC).", "survey of the ways to fall apart, with the learned potential OrbMol-v2 (19 atoms): 83 s on 4 vCPUs (AMD EPYC).", "PBE0 single points without and with spin–orbit coupling, in the DFT code, 3 runs (15 to 19 atoms): 19 to 83 s each on 8 vCPUs (AMD EPYC).", "CCSD(T) in a triple-zeta basis, and MP2 in a quadruple-zeta one, in the DFT code, 2 runs (15 to 19 atoms): 28 to 62 s each on one H200.", "CCSD(T) in a triple-zeta basis, and MP2 in a quadruple-zeta one, in the DFT code, 2 runs (9 to 17 atoms): 318 to 548 s each on 16 vCPUs (AMD EPYC).", "PBE0-D3(BJ) relaxations and vibrations, in the DFT code, 4 runs (2 to 10 atoms): 8 to 626 s each on 4 vCPUs (AMD EPYC).", "single points in four functionals, with PBE0's charges and bond orders, in the DFT code, 4 runs (2 to 10 atoms): 7 to 171 s each on 4 vCPUs (AMD EPYC).", "PBE0 single points without and with spin–orbit coupling, in the DFT code, 4 runs (2 to 10 atoms): 3 to 53 s each on 4 vCPUs (AMD EPYC).", "CCSD(T) in a triple-zeta basis, and MP2 in a quadruple-zeta one, in the DFT code, 2 runs (2 to 4 atoms): 4 s each on 4 vCPUs (AMD EPYC).", "CCSD(T) in a triple-zeta basis, and MP2 in a quadruple-zeta one, in the DFT code (10 atoms): 84 s on 8 vCPUs (AMD EPYC)."]}